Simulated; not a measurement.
{"formula": "AgCoS2", "space_group": "R-3m", "property": "lattice thermal conductivity", "of": {"temperature_K": 600}, "method": {"name": "the phonons' Boltzmann equation with three-phonon, four-phonon and isotope scattering, and wave-like tunnelling between branches, on forces from r²SCAN", "program": "The DFT code, phono3py 4.13 and FourPhonon 1.3, with our own scripts for the force constants", "known_error": "In our tests near 300 K, some in PBEsol, crystals that were too anharmonic for this method or had imaginary modes came out at 0.3 to 4 times the measured value."}, "notes": ["The crystal is taken as perfectly ordered, and any mixing of its elements on one kind of site, as in a solid solution, would usually lower the conductivity, and greatly if their masses differ widely.", "Wavevectors q are in the reciprocal axes of the conventional cell.", "The remaining notes are on the crystal's structure and ground state.", "r²SCAN puts Cu's and Ag's filled d levels too high, so such a compound's gap is typically 0.6 to 1.1 eV too narrow, and can close."], "caution": "Some of these results are doubtful; see the notes after them.", "values": {"conductivity_W_per_m_K": null}, "structure": {"cell": {"a": 3.349, "c": 21.201}, "sites": [["Ag", "3a", 0, 0, 0], ["Co", "3b", 0, 0, 0.5], ["S", "6c", 0, 0, 0.1125]], "relaxed_in": "r²SCAN", "starting_structure": "a calculated one from the Open Quantum Materials Database"}, "ground_state": {"method": "r²SCAN", "program": "dft", "energy_above_hull_meV_per_atom": 0, "magnetic_order": "none"}, "notes_on_the_results": {"notes": ["The conductivity isn't settled, since at 600 K the calculated widths of its phonons are on average 16.1% of their frequencies, counting none as over 100%, and we trust this perturbation theory only up to 8%. Without four-phonon scattering, whose calculated rates are unsure once they are so high, the mean width would be 0.8%. The fitted force constants give no imaginary phonon.", "The solution itself came to 8.73 W/(m K), as a mean over directions. That and the figures below may be far off, and count as no values. In our tests, crystals that were too anharmonic mostly came out at 0.4 to 0.9 times their measured conductivities, but CuI at 4 times. The force constants were fitted to the forces in 108 randomly displaced supercells, with Born charges found by perturbation theory with r²SCAN.", "By direction, the solution came to 10.5 W/(m K) in the plane of a and b, and 5.30 along c.", "The heat capacity is 2.33 MJ/(m³ K). In displacements as large as classical thermal motion's, the cubic forces are 21% of the harmonic ones. The strongest bonds set that figure, which says little of a loosely held atom. Over all the modes, most of which carry little heat, the phonons' widths are on average 16.1% of their frequencies, and would be 0.8% without four-phonon scattering. Four-phonon collisions make 25% of the scattering of those that carry the heat.", "Half of the heat is carried by phonons below 131 cm⁻¹, and nine tenths below 246, in a spectrum that reaches 415. Half is carried by free paths of over 17 nm, in modes that hold 4.8% of the heat capacity. Half is carried by phonons that are faster than 3.6 km/s, and half by those that live longer than 4.4 ps. These medians follow whichever modes still carry the heat, so more scattering can raise them.", "By frequency, in steps of 50 cm⁻¹ from zero, the shares of the heat are 8, 17, 36, 18, 12 and 4%, with 5% above 300. By branch, counted from the lowest at each wavevector, the first 6 carry 4, 1, 21, 33, 25 and 10%, and the other 6 together 6%.", "These are the 8 modes with the largest shares of the heat on this mesh of 3,969 wavevectors, each with its number of equivalent wavevectors, its frequency, speed and lifetime, and their joint share: branch 1 at q = (1/21, 0, 0), ×6, 8 cm⁻¹, 1.6 km/s, 280 ps, 1.4%; branch 3 at q = (0, 0, 1/3), ×2, 38 cm⁻¹, 7.1 km/s, 38 ps, 1.3%; branch 5 at q = (2/21, 1/21, 0), ×12, 114 cm⁻¹, 5.7 km/s, 9.7 ps, 0.7%; branch 5 at q = (2/21, 1/21, 1/3), ×12, 113 cm⁻¹, 5.7 km/s, 9.5 ps, 0.7%; branch 5 at q = (1/21, 2/21, 1/3), ×12, 112 cm⁻¹, 5.7 km/s, 9.5 ps, 0.7%; branch 1 at q = (0, 1/21, 1/3), ×6, 19 cm⁻¹, 2.8 km/s, 55 ps, 0.7%; branch 5 at q = (2/21, 1/21, 2/3), ×12, 112 cm⁻¹, 5.7 km/s, 8.9 ps, 0.7%; branch 5 at q = (1/21, 2/21, 2/3), ×12, 111 cm⁻¹, 5.7 km/s, 8.8 ps, 0.7%. The modes nearest Γ also stand for the longer waves that the mesh misses, so their shares, and those of the lowest frequencies, depend on the mesh. The four-phonon rates are sampled at random, so the lifetime and share of a mode that is scattered mostly that way can be far off.", "It would be 115% higher without four-phonon scattering, 1% higher with one isotope of each element, and 2% lower by relaxation times, which treat every collision as resisting the flow. The rise without four-phonon scattering is more than those collisions' share suggests, partly since it rests on modes with little other scattering, which are sampled coarsely. Tunnelling between modes gives 1% of it, or 0.13 W/(m K), which is left out of the shares of the heat above. Our own correction for the longest sound waves, which phono3py's mesh samples poorly, gives 2% of the conductivity. In grains of 100 nm, whose walls scatter every phonon, it is 7.19 W/(m K), or 82% as much. Of the heat in those grains, tunnelling aside, half is carried below 139 cm⁻¹ and nine tenths below 255, and the lowest three branches carry 23%. With tunnelling, the conductivity within such a grain is 8.67 W/(m K) along a, 8.67 along b and 4.23 along c.", "By the fitted force constants, the lowest optical mode at Γ is 68 cm⁻¹, moving the atoms mostly perpendicular to c, with 53% of its kinetic energy on Ag, 25% on Co and 22% on S; and the lowest mode of the waves that double the cell, at q = (0, 0, 3/2), is 28 cm⁻¹, moving the atoms mostly perpendicular to c, with 51% of its kinetic energy on S and 49% on Co. Under 40 cm⁻¹ the fit can be off by tens of cm⁻¹, and can hide a weak instability. A mode can be low because its atoms are heavy, so these shares needn't show which atom is held most loosely.", "At 600 K its phonons are strongly damped. Heat then also shifts their frequencies, which is left out, and can change the value by a third or more.", "A separate calculation of its harmonic spectrum, by frozen waves, found no imaginary mode at its own wavevectors."]}, "run_times": {"this_property": ["Drawing of randomly displaced supercells: 1 s on 4 vCPUs (Intel Xeon).", "r²SCAN single point, 108 runs: from 8 s (16 atoms, 18 k-points) to 27 s (32 atoms, 12 k-points) on 4 vCPUs (AMD EPYC), summing to 31 min.", "r²SCAN single point, 4 runs (32 atoms): from 13 s (24 k-points) to 22 s (36 k-points) on 16 vCPUs (AMD EPYC), summing to 69 s.", "r²SCAN DFPT permittivity and Born charges with their ground state (4 atoms, 432 k-points, further k-points of its own for the field's response): 31 s on 4 vCPUs (AMD EPYC).", "phono3py and FourPhonon, phonon Boltzmann transport with three-phonon scattering and randomly sampled four-phonon processes, after a fit of force constants to given forces (4 atoms, 3,969 three-phonon q-points): 4.3 min on 16 vCPUs (Intel Xeon).", "Together these used 3.6 vCPU-hours."]}}